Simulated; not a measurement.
{"series": "on β-Si₃N₄(0001) with 6.0 NH₂ and 6.0 NH per nm²: first a precursor of Zr binds at N–H and loses NMe₂ as HNMe₂; and in this step NH₃ replaces the grafted group's NMe₂ with NH₂, releasing HNMe₂", "what_changes": "the rest of the precursor", "about": "These values are gathered from the members' own records, and the series may have further members that aren't given here. A pair of members is compared in the methods that have both. The methods disagree on it if two put it in opposite orders, each by more than any stated margin, and it's otherwise too close to tell if one is within that margin. Signs are counted likewise. A percentage is null where the mean size is within the margin. Agreement between methods doesn't show that they're right.", "quantities": [{"quantity": "the barrier from the lowest earlier minimum on the surface to the saddle, in eV", "methods_and_checks": ["Plane-wave PAW DFT on slabs in the DFT code, with no zero-point terms. A learned potential proposed the structures, r²SCAN+rVV10 converged them, and any other method is a single point on those. This sort of step missed our check against measurements. Against 4 measured apparent activation energies, of silanes with silica's OH and of water with Al–CH₃, with zero-point terms added, r²SCAN+rVV10 was off by 0.27 eV on average (31% of their mean size), and too low in 2. On the same structures the error was 0.26 eV (30%) in HSE06-D3(BJ), 0.28 eV (33%) in rev-vdW-DF2, 0.48 eV (56%) in RPBE. Of 5 differences over 0.3 eV between those cases, r²SCAN+rVV10 had the right sign in 3, and was off by 0.45 eV (55%) on average. One reference was measured in supercritical CO₂, and one is our slope through two measured rates. No barrier of a metal precursor, or on a nitride, was checked. As a rough test of energies, one molecule's ligand exchanges in r²SCAN+rVV10 released this share of a whole cycle's measured heat, which includes the film's condensation: 72% for Al₂O₃. RPBE has no dispersion term, so can put a state that dispersion binds, as it does a large adsorbed molecule, far too high. The methods' agreement is therefore also counted without it. A value “on a cluster” is a hybrid's on the slab, corrected to the named method on a cluster that is cut from it, and so isn't independent of that hybrid's."], "members": [{"member": "Zr(NMe₂)₄", "r²SCAN+rVV10": 0.87, "CCSD(T) on a cluster": 0.98, "HSE06-D3(BJ)": 0.88, "rev-vdW-DF2": 0.83, "RPBE": 0.75, "ωB97M-V": 0.98}, {"member": "ZrCp(NMe₂)₃", "r²SCAN+rVV10": 0.75, "CCSD(T) on a cluster": 0.83, "HSE06-D3(BJ)": 0.77, "rev-vdW-DF2": 0.71, "RPBE": 0.68, "ωB97M-V": 0.85}], "agreement": {"margin": 0.03, "all methods but CCSD(T) on a cluster and RPBE": {"on_each_member's_sign": {"agree": 2, "disagree": 0}, "on_each_pair's_order": {"agree": 1, "disagree": 0}}, "all methods": {"on_each_member's_sign": {"agree": 2, "disagree": 0}, "on_each_pair's_order": {"agree": 1, "disagree": 0}}, "HSE06-D3(BJ) against r²SCAN+rVV10": {"on_each_member's_sign": {"agree": 2, "disagree": 0}, "on_each_pair's_order": {"agree": 1, "disagree": 0}, "mean_difference": 0.015, "mean_absolute_difference_as_percent_of_the_mean_size": 1.9, "mean_absolute_difference_in_changes_between_members_as_percent_of_their_mean_size": 8.3}, "rev-vdW-DF2 against r²SCAN+rVV10": {"on_each_member's_sign": {"agree": 2, "disagree": 0}, "on_each_pair's_order": {"agree": 1, "disagree": 0}, "mean_difference": -0.04, "mean_absolute_difference_as_percent_of_the_mean_size": 4.9, "mean_absolute_difference_in_changes_between_members_as_percent_of_their_mean_size": 0.0}, "ωB97M-V against r²SCAN+rVV10": {"on_each_member's_sign": {"agree": 2, "disagree": 0}, "on_each_pair's_order": {"agree": 1, "disagree": 0}, "mean_difference": 0.105, "mean_absolute_difference_as_percent_of_the_mean_size": 13.0, "mean_absolute_difference_in_changes_between_members_as_percent_of_their_mean_size": 8.3}, "CCSD(T) on a cluster against r²SCAN+rVV10": {"on_each_member's_sign": {"agree": 2, "disagree": 0}, "on_each_pair's_order": {"agree": 1, "disagree": 0}, "mean_difference": 0.095, "mean_absolute_difference_as_percent_of_the_mean_size": 11.7, "mean_absolute_difference_in_changes_between_members_as_percent_of_their_mean_size": 25.0}, "RPBE against r²SCAN+rVV10": {"on_each_member's_sign": {"agree": 2, "disagree": 0}, "on_each_pair's_order": {"agree": 1, "disagree": 0}, "mean_difference": -0.095, "mean_absolute_difference_as_percent_of_the_mean_size": 11.7, "mean_absolute_difference_in_changes_between_members_as_percent_of_their_mean_size": 41.7}}}, {"quantity": "the largest rise on the whole way from the reactants to the products, any desorption included, in eV", "methods_and_checks": ["Plane-wave PAW DFT on slabs in the DFT code, with no zero-point terms. A learned potential proposed the structures, r²SCAN+rVV10 converged them, and any other method is a single point on those. This sort of step missed our check against measurements. Against 4 measured apparent activation energies, of silanes with silica's OH and of water with Al–CH₃, with zero-point terms added, r²SCAN+rVV10 was off by 0.27 eV on average (31% of their mean size), and too low in 2. On the same structures the error was 0.26 eV (30%) in HSE06-D3(BJ), 0.28 eV (33%) in rev-vdW-DF2, 0.48 eV (56%) in RPBE. Of 5 differences over 0.3 eV between those cases, r²SCAN+rVV10 had the right sign in 3, and was off by 0.45 eV (55%) on average. One reference was measured in supercritical CO₂, and one is our slope through two measured rates. No barrier of a metal precursor, or on a nitride, was checked. As a rough test of energies, one molecule's ligand exchanges in r²SCAN+rVV10 released this share of a whole cycle's measured heat, which includes the film's condensation: 72% for Al₂O₃. RPBE has no dispersion term, so can put a state that dispersion binds, as it does a large adsorbed molecule, far too high. The methods' agreement is therefore also counted without it. A value “on a cluster” is a hybrid's on the slab, corrected to the named method on a cluster that is cut from it, and so isn't independent of that hybrid's."], "members": [{"member": "Zr(NMe₂)₄", "r²SCAN+rVV10": 0.87, "CCSD(T) on a cluster": 0.98, "HSE06-D3(BJ)": 0.88, "rev-vdW-DF2": 0.83, "RPBE": 0.75, "ωB97M-V": 0.98}, {"member": "ZrCp(NMe₂)₃", "r²SCAN+rVV10": 0.75, "CCSD(T) on a cluster": 0.83, "HSE06-D3(BJ)": 0.77, "rev-vdW-DF2": 0.71, "RPBE": 0.98, "ωB97M-V": 0.85}], "agreement": {"margin": 0.03, "all methods but CCSD(T) on a cluster and RPBE": {"on_each_member's_sign": {"agree": 2, "disagree": 0}, "on_each_pair's_order": {"agree": 1, "disagree": 0}}, "all methods": {"on_each_member's_sign": {"agree": 2, "disagree": 0}, "on_each_pair's_order": {"agree": 0, "disagree": 1}}, "HSE06-D3(BJ) against r²SCAN+rVV10": {"on_each_member's_sign": {"agree": 2, "disagree": 0}, "on_each_pair's_order": {"agree": 1, "disagree": 0}, "mean_difference": 0.015, "mean_absolute_difference_as_percent_of_the_mean_size": 1.9, "mean_absolute_difference_in_changes_between_members_as_percent_of_their_mean_size": 8.3}, "rev-vdW-DF2 against r²SCAN+rVV10": {"on_each_member's_sign": {"agree": 2, "disagree": 0}, "on_each_pair's_order": {"agree": 1, "disagree": 0}, "mean_difference": -0.04, "mean_absolute_difference_as_percent_of_the_mean_size": 4.9, "mean_absolute_difference_in_changes_between_members_as_percent_of_their_mean_size": 0.0}, "ωB97M-V against r²SCAN+rVV10": {"on_each_member's_sign": {"agree": 2, "disagree": 0}, "on_each_pair's_order": {"agree": 1, "disagree": 0}, "mean_difference": 0.105, "mean_absolute_difference_as_percent_of_the_mean_size": 13.0, "mean_absolute_difference_in_changes_between_members_as_percent_of_their_mean_size": 8.3}, "CCSD(T) on a cluster against r²SCAN+rVV10": {"on_each_member's_sign": {"agree": 2, "disagree": 0}, "on_each_pair's_order": {"agree": 1, "disagree": 0}, "mean_difference": 0.095, "mean_absolute_difference_as_percent_of_the_mean_size": 11.7, "mean_absolute_difference_in_changes_between_members_as_percent_of_their_mean_size": 25.0}, "RPBE against r²SCAN+rVV10": {"on_each_member's_sign": {"agree": 2, "disagree": 0}, "on_each_pair's_order": {"agree": 0, "disagree": 1}, "mean_difference": 0.055, "mean_absolute_difference_as_percent_of_the_mean_size": 21.6, "mean_absolute_difference_in_changes_between_members_as_percent_of_their_mean_size": 291.7}}}, {"quantity": "the saddle's energy from the gas, in eV", "methods_and_checks": ["Plane-wave PAW DFT on slabs in the DFT code, with no zero-point terms. A learned potential proposed the structures, r²SCAN+rVV10 converged them, and any other method is a single point on those. This sort of step missed our check against measurements. Against 4 measured apparent activation energies, of silanes with silica's OH and of water with Al–CH₃, with zero-point terms added, r²SCAN+rVV10 was off by 0.27 eV on average (31% of their mean size), and too low in 2. On the same structures the error was 0.26 eV (30%) in HSE06-D3(BJ), 0.28 eV (33%) in rev-vdW-DF2, 0.48 eV (56%) in RPBE. Of 5 differences over 0.3 eV between those cases, r²SCAN+rVV10 had the right sign in 3, and was off by 0.45 eV (55%) on average. One reference was measured in supercritical CO₂, and one is our slope through two measured rates. No barrier of a metal precursor, or on a nitride, was checked. As a rough test of energies, one molecule's ligand exchanges in r²SCAN+rVV10 released this share of a whole cycle's measured heat, which includes the film's condensation: 72% for Al₂O₃. RPBE has no dispersion term, so can put a state that dispersion binds, as it does a large adsorbed molecule, far too high. The methods' agreement is therefore also counted without it. A value “on a cluster” is a hybrid's on the slab, corrected to the named method on a cluster that is cut from it, and so isn't independent of that hybrid's."], "members": [{"member": "Zr(NMe₂)₄", "r²SCAN+rVV10": 0.17, "CCSD(T) on a cluster": 0.35, "HSE06-D3(BJ)": 0.17, "rev-vdW-DF2": 0.2, "RPBE": 0.42, "ωB97M-V": 0.33}, {"member": "ZrCp(NMe₂)₃", "r²SCAN+rVV10": 0.34, "CCSD(T) on a cluster": 0.47, "HSE06-D3(BJ)": 0.45, "rev-vdW-DF2": 0.42, "RPBE": 0.98, "ωB97M-V": 0.46}], "agreement": {"margin": 0.03, "all methods but CCSD(T) on a cluster and RPBE": {"on_each_member's_sign": {"agree": 2, "disagree": 0}, "on_each_pair's_order": {"agree": 1, "disagree": 0}}, "all methods": {"on_each_member's_sign": {"agree": 2, "disagree": 0}, "on_each_pair's_order": {"agree": 1, "disagree": 0}}, "HSE06-D3(BJ) against r²SCAN+rVV10": {"on_each_member's_sign": {"agree": 2, "disagree": 0}, "on_each_pair's_order": {"agree": 1, "disagree": 0}, "mean_difference": 0.055, "mean_absolute_difference_as_percent_of_the_mean_size": 21.6, "mean_absolute_difference_in_changes_between_members_as_percent_of_their_mean_size": 64.7}, "rev-vdW-DF2 against r²SCAN+rVV10": {"on_each_member's_sign": {"agree": 2, "disagree": 0}, "on_each_pair's_order": {"agree": 1, "disagree": 0}, "mean_difference": 0.055, "mean_absolute_difference_as_percent_of_the_mean_size": 21.6, "mean_absolute_difference_in_changes_between_members_as_percent_of_their_mean_size": 29.4}, "ωB97M-V against r²SCAN+rVV10": {"on_each_member's_sign": {"agree": 2, "disagree": 0}, "on_each_pair's_order": {"agree": 1, "disagree": 0}, "mean_difference": 0.14, "mean_absolute_difference_as_percent_of_the_mean_size": 54.9, "mean_absolute_difference_in_changes_between_members_as_percent_of_their_mean_size": 23.5}, "CCSD(T) on a cluster against r²SCAN+rVV10": {"on_each_member's_sign": {"agree": 2, "disagree": 0}, "on_each_pair's_order": {"agree": 1, "disagree": 0}, "mean_difference": 0.155, "mean_absolute_difference_as_percent_of_the_mean_size": 60.8, "mean_absolute_difference_in_changes_between_members_as_percent_of_their_mean_size": 29.4}, "RPBE against r²SCAN+rVV10": {"on_each_member's_sign": {"agree": 2, "disagree": 0}, "on_each_pair's_order": {"agree": 1, "disagree": 0}, "mean_difference": 0.445, "mean_absolute_difference_as_percent_of_the_mean_size": 174.5, "mean_absolute_difference_in_changes_between_members_as_percent_of_their_mean_size": 229.4}}}, {"quantity": "the adsorption energy, in eV", "methods_and_checks": ["Plane-wave PAW DFT on slabs in the DFT code, with no zero-point terms. A learned potential proposed the structures, r²SCAN+rVV10 converged them, and any other method is a single point on those. This sort of step missed our check against measurements. Against 4 measured apparent activation energies, of silanes with silica's OH and of water with Al–CH₃, with zero-point terms added, r²SCAN+rVV10 was off by 0.27 eV on average (31% of their mean size), and too low in 2. On the same structures the error was 0.26 eV (30%) in HSE06-D3(BJ), 0.28 eV (33%) in rev-vdW-DF2, 0.48 eV (56%) in RPBE. Of 5 differences over 0.3 eV between those cases, r²SCAN+rVV10 had the right sign in 3, and was off by 0.45 eV (55%) on average. One reference was measured in supercritical CO₂, and one is our slope through two measured rates. No barrier of a metal precursor, or on a nitride, was checked. As a rough test of energies, one molecule's ligand exchanges in r²SCAN+rVV10 released this share of a whole cycle's measured heat, which includes the film's condensation: 72% for Al₂O₃. RPBE has no dispersion term, so can put a state that dispersion binds, as it does a large adsorbed molecule, far too high. The methods' agreement is therefore also counted without it. A value “on a cluster” is a hybrid's on the slab, corrected to the named method on a cluster that is cut from it, and so isn't independent of that hybrid's."], "members": [{"member": "Zr(NMe₂)₄", "note": "In its adsorbed state a bond of the surface's own has already changed.", "r²SCAN+rVV10": -0.7, "CCSD(T) on a cluster": -0.63, "HSE06-D3(BJ)": -0.7, "rev-vdW-DF2": -0.63, "RPBE": -0.32, "ωB97M-V": -0.65}, {"member": "ZrCp(NMe₂)₃", "r²SCAN+rVV10": -0.4, "CCSD(T) on a cluster": -0.37, "HSE06-D3(BJ)": -0.32, "rev-vdW-DF2": -0.3, "RPBE": 0.3, "ωB97M-V": -0.38}], "agreement": {"margin": 0.03, "all methods but CCSD(T) on a cluster and RPBE": {"on_each_member's_sign": {"agree": 2, "disagree": 0}, "on_each_pair's_order": {"agree": 1, "disagree": 0}}, "all methods": {"on_each_member's_sign": {"agree": 1, "disagree": 1}, "on_each_pair's_order": {"agree": 1, "disagree": 0}}, "HSE06-D3(BJ) against r²SCAN+rVV10": {"on_each_member's_sign": {"agree": 2, "disagree": 0}, "on_each_pair's_order": {"agree": 1, "disagree": 0}, "mean_difference": 0.04, "mean_absolute_difference_as_percent_of_the_mean_size": 7.3, "mean_absolute_difference_in_changes_between_members_as_percent_of_their_mean_size": 26.7}, "rev-vdW-DF2 against r²SCAN+rVV10": {"on_each_member's_sign": {"agree": 2, "disagree": 0}, "on_each_pair's_order": {"agree": 1, "disagree": 0}, "mean_difference": 0.085, "mean_absolute_difference_as_percent_of_the_mean_size": 15.5, "mean_absolute_difference_in_changes_between_members_as_percent_of_their_mean_size": 10.0}, "ωB97M-V against r²SCAN+rVV10": {"on_each_member's_sign": {"agree": 2, "disagree": 0}, "on_each_pair's_order": {"agree": 1, "disagree": 0}, "mean_difference": 0.035, "mean_absolute_difference_as_percent_of_the_mean_size": 6.4, "mean_absolute_difference_in_changes_between_members_as_percent_of_their_mean_size": 10.0}, "CCSD(T) on a cluster against r²SCAN+rVV10": {"on_each_member's_sign": {"agree": 2, "disagree": 0}, "on_each_pair's_order": {"agree": 1, "disagree": 0}, "mean_difference": 0.05, "mean_absolute_difference_as_percent_of_the_mean_size": 9.1, "mean_absolute_difference_in_changes_between_members_as_percent_of_their_mean_size": 13.3}, "RPBE against r²SCAN+rVV10": {"on_each_member's_sign": {"agree": 1, "disagree": 1}, "on_each_pair's_order": {"agree": 1, "disagree": 0}, "mean_difference": 0.54, "mean_absolute_difference_as_percent_of_the_mean_size": 98.2, "mean_absolute_difference_in_changes_between_members_as_percent_of_their_mean_size": 106.7}}}, {"quantity": "the reaction energy, in eV", "methods_and_checks": ["Plane-wave PAW DFT on slabs in the DFT code, with no zero-point terms. A learned potential proposed the structures, r²SCAN+rVV10 converged them, and any other method is a single point on those. This sort of step missed our check against measurements. Against 4 measured apparent activation energies, of silanes with silica's OH and of water with Al–CH₃, with zero-point terms added, r²SCAN+rVV10 was off by 0.27 eV on average (31% of their mean size), and too low in 2. On the same structures the error was 0.26 eV (30%) in HSE06-D3(BJ), 0.28 eV (33%) in rev-vdW-DF2, 0.48 eV (56%) in RPBE. Of 5 differences over 0.3 eV between those cases, r²SCAN+rVV10 had the right sign in 3, and was off by 0.45 eV (55%) on average. One reference was measured in supercritical CO₂, and one is our slope through two measured rates. No barrier of a metal precursor, or on a nitride, was checked. As a rough test of energies, one molecule's ligand exchanges in r²SCAN+rVV10 released this share of a whole cycle's measured heat, which includes the film's condensation: 72% for Al₂O₃. RPBE has no dispersion term, so can put a state that dispersion binds, as it does a large adsorbed molecule, far too high. The methods' agreement is therefore also counted without it. A value “on a cluster” is a hybrid's on the slab, corrected to the named method on a cluster that is cut from it, and so isn't independent of that hybrid's."], "members": [{"member": "Zr(NMe₂)₄", "note": "In RPBE another of its products lies lower.", "r²SCAN+rVV10": -0.03, "HSE06-D3(BJ)": -0.03, "rev-vdW-DF2": -0.03, "RPBE": -0.38, "ωB97M-V": -0.02}, {"member": "ZrCp(NMe₂)₃", "r²SCAN+rVV10": -0.07, "HSE06-D3(BJ)": -0.1, "rev-vdW-DF2": -0.1, "RPBE": -0.53, "ωB97M-V": -0.07}], "agreement": {"margin": 0.03, "all methods but RPBE": {"on_each_member's_sign": {"agree": 1, "disagree": 0, "too_close_to_tell": 1}, "on_each_pair's_order": {"agree": 1, "disagree": 0}}, "all methods": {"on_each_member's_sign": {"agree": 1, "disagree": 0, "too_close_to_tell": 1}, "on_each_pair's_order": {"agree": 1, "disagree": 0}}, "HSE06-D3(BJ) against r²SCAN+rVV10": {"on_each_member's_sign": {"agree": 1, "disagree": 0, "too_close_to_tell": 1}, "on_each_pair's_order": {"agree": 1, "disagree": 0}, "mean_difference": -0.015, "mean_absolute_difference_as_percent_of_the_mean_size": 30.0, "mean_absolute_difference_in_changes_between_members_as_percent_of_their_mean_size": 75.0}, "rev-vdW-DF2 against r²SCAN+rVV10": {"on_each_member's_sign": {"agree": 1, "disagree": 0, "too_close_to_tell": 1}, "on_each_pair's_order": {"agree": 1, "disagree": 0}, "mean_difference": -0.015, "mean_absolute_difference_as_percent_of_the_mean_size": 30.0, "mean_absolute_difference_in_changes_between_members_as_percent_of_their_mean_size": 75.0}, "ωB97M-V against r²SCAN+rVV10": {"on_each_member's_sign": {"agree": 1, "disagree": 0, "too_close_to_tell": 1}, "on_each_pair's_order": {"agree": 1, "disagree": 0}, "mean_difference": 0.005, "mean_absolute_difference_as_percent_of_the_mean_size": 10.0, "mean_absolute_difference_in_changes_between_members_as_percent_of_their_mean_size": 25.0}, "RPBE against r²SCAN+rVV10": {"on_each_member's_sign": {"agree": 1, "disagree": 0, "too_close_to_tell": 1}, "on_each_pair's_order": {"agree": 1, "disagree": 0}, "mean_difference": -0.405, "mean_absolute_difference_as_percent_of_the_mean_size": 810.0, "mean_absolute_difference_in_changes_between_members_as_percent_of_their_mean_size": 275.0}}}]}